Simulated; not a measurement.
{"formula": "Ca10(PO4)6Se", "space_group": "P-3", "property": "refractive index and optical absorption", "method": {"name": "r²SCAN by independent particles, moved to HSE06's gap, without excitons, local fields, phonons or spin–orbit coupling", "program": "dft", "known_error": "In our tests on 54 crystals with direct gaps over 1.2 eV, it missed the refractive index measured below the gap by 3% on average, while Abbe numbers were about a quarter too high, and absorption near the edge was often only half the measured."}, "notes": ["The remaining notes are on the crystal's structure and ground state.", "The gap in r²SCAN is typically 20 to 30% too narrow, by our tests."], "caution": "Some of these results are doubtful; see the notes after them.", "values": {"refractive_index_at_long_wavelengths": 1.73, "electronic_permittivity": 2.98, "refractive_index_at_589_nm": 1.75, "refractive_index_at_589_nm_by_polarisation": {"across c": 1.74, "along c": 1.76}, "birefringence_at_long_wavelengths": 0.012, "birefringence_at_589_nm": 0.015, "abbe_number": 51, "onset_of_direct_absorption_at_1_per_μm_eV": 5.62, "onset_above_band_gap_eV": 0.65, "onset_of_direct_absorption_at_10_per_μm_eV": 5.73, "direct_absorption_at_589_nm_per_μm": 0, "efficiency_of_an_ideal_solar_cell_0.5_μm_thick_by_direct_absorption_percent": 0.0}, "structure": {"cell": {"a": 9.497, "c": 6.827}, "sites": [["Ca", "2d", "1/3", "2/3", 0.0124], ["Ca", "2d", "1/3", "2/3", 0.5204], ["Ca", "6g", 0.0128, 0.2626, 0.7496], ["P", "6g", 0.029, 0.4002, 0.2511], ["O", "6g", 0.0704, 0.3069, 0.4043], ["O", "6g", 0.0993, 0.3902, 0.0525], ["O", "6g", 0.1159, 0.5838, 0.302], ["O", "6g", 0.1569, 0.6734, 0.7551], ["Se", "1a", 0, 0, 0]], "relaxed_in": "r²SCAN", "starting_structure": "a measured one from the Crystallography Open Database"}, "ground_state": {"method": "r²SCAN", "program": "dft", "energy_above_hull_meV_per_atom": 0, "magnetic_order": "none"}, "notes_on_the_results": {"notes": ["Every transition is moved up by 0.78 eV, which makes the least direct gap 4.97 eV, as in HSE06. That is also its band gap.", "The transition across r²SCAN's least direct gap, at Γ, is weak: its Kane energy 2|p|²/m is 0.08 eV, as a mean over polarisations (0.12 across c and 0.00 along c). That is summed over the 2 transitions within about 0.03 eV of the lowest. The first transition at that point whose mean Kane energy is 1 eV or more lies 0.65 eV higher.", "Direct absorption that is under 1 per μm, but can still matter in a thick piece, begins at the least direct gap of 4.97 eV.", "Some polarisation reaches 1 per μm at 5.60 eV, and at 6.25 eV all of them do, a spread of 0.64 eV. By axis, it is first reached at 6.25 eV across c and 5.60 eV along c.", "Up to 12 eV, the mean ε₂, smoothed, has peaks of 0.61 at 5.8 eV, 1.4 at 6.5 eV, 1.7 at 7.2 eV and 3.4 at 10.9 eV.", "Spin–orbit coupling, which is left out, narrows the band gap by 0.09 eV, and may move the onsets by as much.", "The onsets share the error of HSE06's gap. In our tests on crystals other than halides to which it gave 4 to 6 eV, HSE06 missed 14 measured band gaps by 0.4 eV on average, nearly always too narrow, and 28 edges of absorption by as much, either way."]}, "run_times": {"this_property": ["HSE06 single point with band energies (41 atoms, 12 k-points, bands at 1 k-point): 35 s on 16 vCPUs (AMD EPYC).", "r²SCAN single point with independent-particle optics, 2 runs (41 atoms, 36 k-points): 21 s (1 k-point for the optics, 119 empty bands) and 9.5 min (167 empty bands) on 16 vCPUs (AMD EPYC).", "Together these used 2.8 vCPU-hours."]}}